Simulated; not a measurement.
{"formula": "Zr3Fe8Ga", "space_group": "R3m", "property": "relaxed structure and formation energy", "method": {"name": "r²SCAN", "program": "dft", "known_error": "On magnetic metals in our tests, it missed measured formation enthalpies by 0.08 eV per atom and volumes by 2% on average. Its competing phases and elements may have used any of our builds. Put on one zero, their energies agreed within 0.13 meV per atom in nine of ten, but about one magnetic run in fifty ended in another state."}, "notes": ["A learned potential took the relaxation's first steps, and DFT finished it. No distortion of lower symmetry was looked for, except any that an order of spins or orbitals brings, so the crystal may be unstable against one.", "The hull is built from a list of measured and predicted phases of these elements, in the same method. Most of those were relaxed by a learned potential and then loosely by DFT, which in a few left the potential's cell as it was.", "In our tests the cohesive energies of 22 transition metals missed by 0.4 eV per atom on average, and a compound carries its elements' errors in proportion.", "The states at the Fermi level are averaged over about 0.1 eV.", "A label such as Zr1 counts that element's sites, in the structure's order.", "The formation energy is relative to ω-Zr (lower in r²SCAN than its usual form), ferromagnetic bcc Fe and α-Ga.", "Our list of phases has no other structure of this formula, so none was compared.", "r²SCAN puts the magnetic metals Cr, Fe and Co too low in energy beside many of their compounds, so one that has been made can seem unstable, most of all where that element is among its competing phases. In our tests, the formation energies of CoSb, Co₂P, Zr₂Co, HfCo₂, FeGe, FeSi and Cr₃Si lay about 0.1 to 0.2 eV per atom above measured ones, but those of Pt's alloys with Cr or Fe (CrPt₃, FePt, FePt₃ and Fe₃Pt) lay about as far below.", "r²SCAN can give a metal moments that are too large, or that the real one lacks, and can choose the wrong order."], "structure": {"cell": {"a": 4.955, "c": 24.247}, "sites": [["Zr", "3a", 0, 0, 0], ["Zr", "3a", 0, 0, 0.1279], ["Zr", "3a", 0, 0, 0.5075], ["Fe", "3a", 0, 0, 0.315], ["Fe", "3a", 0, 0, 0.8152], ["Fe", "9b", 0.1666, 0.8334, 0.398], ["Fe", "9b", 0.1675, 0.8325, 0.8993], ["Ga", "3a", 0, 0, 0.6304]], "relaxed_in": "r²SCAN", "before_relaxation": {"source": "a calculated one from the Open Quantum Materials Database", "space_group": "R3m", "cell": {"a": 4.907, "c": 24.028}, "sites": [["Zr", "3a", 0, 0, 0], ["Zr", "3a", 0, 0, 0.1276], ["Zr", "3a", 0, 0, 0.5077], ["Fe", "3a", 0, 0, 0.3154], ["Fe", "3a", 0, 0, 0.8156], ["Fe", "9b", 0.1672, 0.8328, 0.3981], ["Fe", "9b", 0.1671, 0.8329, 0.8997], ["Ga", "3a", 0, 0, 0.6304]]}}, "values": {"formation_energy_eV_per_atom": -0.173, "energy_above_hull_meV_per_atom": 57, "cohesive_energy_eV_per_atom": 4.94, "band_gap_eV": 0.0, "states_at_fermi_level_per_eV_per_atom": 0.56, "unenhanced_sommerfeld_coefficient_mJ_per_K2_per_mol_of_atoms": 1.32, "density_g_per_cm3": 7.63, "volume_Å3_per_atom": 14.32, "magnetic_order": "ferrimagnetic", "kind_of_order_is_decided_in_this_method": true, "net_moment_μB_per_formula_unit": 15.21, "dimensions_of_bonding": 3, "is_polar": true, "nearest_neighbours_Å": {"Fe–Fe": 2.45, "Fe–Ga": 2.83, "Zr–Fe": 2.83}, "neighbours": {"Zr1": "12 Fe (3 at 2.83, 3 at 2.90 and 6 at 2.93 Å), 3 Ga at 2.99 Å and 1 Zr at 3.10 Å", "Zr2": "12 Fe (3 at 2.90 and 9 at 2.91 Å) and 4 Zr (3 at 3.07 and 1 at 3.10 Å)", "Zr3": "12 Fe (6 at 2.85, 3 at 2.93 and 3 at 3.02 Å), 1 Ga at 2.98 Å and 3 Zr at 3.07 Å", "Fe1": "6 Fe (3 at 2.45 and 3 at 2.47 Å), 3 Ga at 2.89 Å and 3 Zr at 2.90 Å [icosahedron]", "Fe2": "6 Fe at 2.49 Å and 6 Zr (3 at 2.90 and 3 at 2.93 Å) [icosahedron]", "Fe3": "6 Fe (1 at 2.47, 4 at 2.48 and 1 at 2.49 Å), 1 Ga at 2.83 Å and 5 Zr (2 at 2.91, 2 at 2.93 and 1 at 3.02 Å) [icosahedron]", "Fe4": "6 Fe (1 at 2.45, 2 at 2.47 and 3 at 2.49 Å), 4 Zr (1 at 2.83, 2 at 2.85 and 1 at 2.91 Å) and 2 Ga at 2.93 Å [icosahedron]", "Ga": "12 Fe (3 at 2.83, 3 at 2.89 and 6 at 2.93 Å) and 4 Zr (1 at 2.98 and 3 at 2.99 Å)"}, "lowest_mixture_of_other_formulas": [{"formula": "ZrFe5", "space_group": "F-43m", "share_of_atoms": 0.667, "formation_energy_eV_per_atom": -0.113, "structure_is_by_analogy": true}, {"formula": "ZrFe2", "space_group": "Fd-3m", "share_of_atoms": 0.167, "formation_energy_eV_per_atom": -0.199, "structure_is_from": "the Materials Project"}, {"formula": "ZrGa", "space_group": "I4_1/amd", "share_of_atoms": 0.167, "formation_energy_eV_per_atom": -0.724, "structure_is_from": "the Materials Project"}], "energy_above_that_mixture_meV_per_atom": 57}, "notes_on_the_results": {"notes": ["The relaxed crystal is itself among the listed phases, one built by analogy with a form of Zr₃Fe₈Al."]}, "run_times": {"relaxation_and_ground_state": ["The learned potential PET-OMat, first guess at the structure, which DFT may not use (12 atoms): 8 s on 4 vCPUs (Intel Xeon).", "r²SCAN single point, 2 runs (12 atoms, spin-polarised): 32 s (64 k-points) and 71 s (256 k-points, light settings) on 4 vCPUs (AMD EPYC).", "r²SCAN relaxation, 3 runs (spin-polarised): from 24 s (12 atoms, 256 k-points, 6 steps) to 40 s (24 atoms, 128 k-points, 6 steps) on 16 vCPUs (AMD EPYC), summing to 97 s.", "r²SCAN single point, 9 runs (12 atoms, 256 k-points, light settings): from 16 s to 71 s (spin-polarised) on 4 vCPUs (AMD EPYC), summing to 5.6 min.", "r²SCAN single point, 14 runs (spin-polarised): from 15 s (24 atoms, 128 k-points, light settings) to 60 s (12 atoms, 256 k-points, light settings) on 16 vCPUs, summing to 6.6 min.", "r²SCAN single point with band energies (12 atoms, 512 k-points, bands at 150 k-points, spin-polarised): 34 s on 16 vCPUs (AMD EPYC).", "Together these used 2.8 vCPU-hours."]}}